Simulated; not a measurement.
{"material": "amorphous SiO₂/largely crystalline HfO₂ with an oxide layer of 75% Yb and 25% In", "family": "dipole layers between amorphous silica and largely crystalline hafnia", "design": {"dopant": "Yb", "codopant": "In", "share": 25}, "added_cations_1e14_per_cm2": {"In": 1.81, "Yb": 5.44}, "method": "Learned potentials made this structure. NEP89 quenched the two films, and PET-MAD relaxed them, and then, with every mass set to 25 u, melted the middle of the stack at 5000 K, held it at 3200 K for 4.5 ps, cooled it to 1400 K in 9 ps and then to 100 K, and relaxed it. r²SCAN in VASP at 420 eV (PAW, Γ point, dipole correction) then relaxed it for up to 12 steps, towards 0.12 eV/Å. Atoms tagged 0 stayed where the potentials put them, and those tagged 2 moved as one body. A threshold shift is the vacuum step of a blank, which is the same stack with a layer of HfO₂, less this stack's. The learned potential is poor for open 4f shells, so it melted Lu in place of Yb, and only the DFT relaxation tells the two apart. There Yb is trivalent, with its 4f electrons held in the core, so their levels are left out of the gap. Our DFT code has no PAW file of Eu, Gd or Yb with 4f in the core, so VASP calculated these cells. The undoped ones are our DFT code's.", "check_against_measurements": "This method missed its check: for six elements, differences between mean shifts were 0.32 V off, where 0.25 was allowed and predicting no change gives 0.44. That supports a large change's direction, and not its size. The other quantities are unchecked. No measured shift was compared for In. No measured shift was compared for Yb.", "limits": "There is no silicon channel, gate metal or fixed charge, and the layer was put at the interface by hand. The potentials have no explicit long-range electrostatics. PET-MAD's energies favour large dipoles more than r²SCAN's do, so it probably exaggerates differences between layers. The slab's free faces can set its gap. The melt's height is fixed by an assumed volume for each oxide, which the added thickness mostly repeats.", "note": "This is one small glass. Its step scatters from glass to glass by 0.6 to 1.2 V, depending on the layer, so only the mean of many is a prediction. A state's shares are of its weight inside VASP's PAW spheres, and another division would give other shares.", "zero_of_the_shifts": "The blank only adds HfO₂ to HfO₂, which should shift nothing, yet its vacuum step lies 0.26 ± 0.05 V from that of the stack with no layer, for an unknown cause. So the zero of these shifts is unsure by about that much, and those from the blank were mostly more negative than the measured ones. This layer's mean shift is negative from the blank and positive from the stack with no layer, so the calculation doesn't show which way it moves a threshold.", "threshold_shift_of_all_cells_V": {"mean": -0.165, "standard_error": 0.072, "cells": 125, "mean_from_the_stack_with_no_layer": 0.103}, "r2SCAN": {"vacuum_step_hafnia_less_silica_eV": -1.701, "slab_gap_eV": 3.61, "highest_filled_state_shares": {"O": 0.94, "Si": 0.0, "Hf": 0.02, "Yb": 0.03, "In": 0.01}, "lowest_empty_state_shares": {"O": 0.15, "Si": 0.0, "Hf": 0.85, "Yb": 0.0, "In": 0.0}, "threshold_shift_V": 0.735, "largest_force_left_eV_per_angstrom": 0.146, "dopants": {"In": {"effective_coordination_number": 4.57, "oxygen_bond_angstrom": 2.12, "share_of_its_oxygens_on_Si": 0.2, "share_of_its_oxygens_on_Hf": 0.7}, "Yb": {"effective_coordination_number": 4.87, "oxygen_bond_angstrom": 2.199, "share_of_its_oxygens_on_Si": 0.5, "share_of_its_oxygens_on_Hf": 0.42}}, "Si_O_Si_bridges": 41, "oxygens_on_one_Si": 14, "O_O_bonds": 0}, "HSE06_on_that_structure": {"slab_gap_eV": 4.74}, "structure_from_the_learned_potentials": {"cell_angstrom": [10.5, 10.5, 29.0], "elements": "O Si Si Si O O O Si O O O O O O O Si O O Si Si O O Si O O Si O O Si O Si O Si O Si O O O Si O O O O O Si Si O O O Si O O O O Si O O Si O O O O O Si O Si O Si Si Si O O O O Hf O O O Hf Hf O Hf O Hf Hf O O Hf O O O O Hf O O O O Hf Hf O O O Hf O O Hf O O O O Hf O Hf Hf O O Hf Hf Hf O O O O O O O O O Hf O O Hf Hf Hf Hf O O O O Hf O O O O O Yb O Yb O In O Yb Yb O O O Yb In Yb O O O O O", "tags": "00010101100101010011101101110001011110000001000010010101011110101100010112121211111222221212111212222222112122211212121121221211112122121122211111111111111111111111", "positions_angstrom": [[7.743, 0.365, 5.536], [9.655, 6.299, 8.155], [7.18, 1.645, 6.412], [0.556, 6.641, 11.648], [1.966, 5.513, 5.738], [1.234, 2.047, 11.035], [10.245, 7.582, 7.37], [1.792, 9.09, 10.233], [0.447, 10.018, 10.46], [6.762, 8.245, 5.342], [7.498, 1.3, 7.99], [9.407, 1.547, 10.005], [8.402, 5.485, 7.505], [5.009, 10.213, 12.757], [0.429, 5.288, 8.077], [8.866, 1.796, 13.73], [3.124, 0.401, 6.763], [3.268, 7.054, 7.501], [5.659, 8.713, 12.962], [2.631, 2.881, 11.106], [10.382, 5.229, 11.346], [9.973, 4.476, 5.785], [5.414, 6.485, 11.115], [7.005, 6.115, 11.226], [5.882, 6.712, 7.329], [3.095, 5.319, 12.956], [9.879, 7.594, 12.296], [7.43, 10.344, 10.149], [1.796, 0.036, 7.633], [5.55, 1.588, 6.212], [4.544, 6.226, 8.087], [4.41, 5.674, 12.065], [3.195, 3.532, 8.179], [9.116, 6.921, 9.536], [7.266, 3.892, 14.942], [9.964, 1.157, 14.763], [8.392, 3.978, 16.17], [1.057, 1.199, 8.527], [6.973, 10.341, 8.538], [4.412, 6.795, 5.203], [4.245, 4.676, 7.705], [9.366, 8.758, 5.351], [4.045, 2.17, 8.288], [2.788, 3.759, 9.746], [7.913, 9.271, 5.931], [8.308, 4.665, 6.107], [7.144, 5.593, 5.304], [2.264, 9.379, 8.678], [3.792, 1.729, 11.305], [2.872, 6.86, 5.923], [5.365, 10.351, 8.18], [4.789, 6.377, 9.642], [7.734, 9.245, 7.58], [2.891, 9.684, 11.282], [6.051, 6.814, 5.718], [3.48, 5.29, 14.484], [7.751, 3.126, 6.081], [8.102, 1.3, 10.931], [1.387, 7.549, 10.521], [9.007, 8.729, 17.768], [5.409, 8.077, 11.445], [1.903, 3.441, 7.167], [1.826, 6.459, 12.798], [0.908, 4.65, 6.644], [2.549, 3.896, 12.367], [3.616, 0.351, 12.191], [0.64, 10.018, 6.662], [0.274, 8.526, 6.17], [4.538, 0.976, 7.33], [0.43, 1.095, 10.017], [1.712, 7.989, 5.533], [8.549, 0.81, 12.442], [8.752, 7.602, 19.913], [2.134, 5.779, 21.976], [9.871, 2.135, 19.673], [10.108, 2.284, 21.769], [8.786, 0.341, 19.577], [2.135, 9.28, 21.979], [4.684, 2.21, 19.656], [7.393, 7.503, 18.196], [9.595, 8.619, 15.027], [9.906, 5.906, 19.624], [3.684, 0.26, 19.415], [3.601, 9.278, 23.376], [6.265, 0.535, 22.274], [7.381, 2.286, 21.977], [4.853, 5.784, 21.792], [6.265, 7.533, 22.275], [9.596, 3.19, 13.249], [4.896, 0.532, 23.749], [1.345, 3.259, 15.744], [7.711, 4.035, 23.793], [10.007, 9.177, 19.588], [8.178, 5.519, 18.612], [0.324, 4.007, 19.976], [7.378, 9.285, 21.98], [3.673, 7.838, 19.269], [3.601, 2.278, 23.376], [8.858, 2.283, 23.357], [10.15, 7.534, 23.724], [7.71, 0.536, 23.792], [10.106, 5.782, 21.769], [3.6, 5.778, 23.374], [4.853, 9.284, 21.793], [0.819, 7.508, 20.062], [2.032, 0.728, 18.391], [2.453, 7.528, 23.793], [0.906, 9.479, 18.023], [2.453, 4.028, 23.792], [4.896, 7.53, 23.75], [1.021, 0.528, 22.257], [6.057, 0.634, 20.175], [4.63, 5.932, 19.622], [1.021, 4.028, 22.255], [2.869, 2.627, 19.038], [2.452, 0.528, 23.797], [9.835, 9.973, 16.319], [8.858, 5.782, 23.357], [1.68, 1.265, 15.027], [0.43, 1.991, 18.005], [10.151, 4.03, 23.725], [5.698, 5.91, 17.941], [10.148, 0.533, 23.725], [4.896, 4.032, 23.751], [6.071, 7.478, 20.119], [4.854, 2.285, 21.794], [10.214, 6.192, 14.842], [1.215, 9.868, 15.389], [4.982, 9.266, 19.708], [7.108, 7.173, 16.235], [2.136, 2.277, 21.979], [7.263, 0.795, 18.292], [1.02, 7.529, 22.255], [8.857, 9.283, 23.357], [6.929, 4.134, 17.788], [7.38, 5.784, 21.978], [2.683, 7.305, 16.204], [7.294, 8.59, 13.028], [7.711, 7.533, 23.791], [6.265, 4.034, 22.275], [10.106, 9.283, 21.769], [5.653, 4.07, 19.969], [0.785, 0.531, 20.174], [3.046, 5.355, 18.641], [7.43, 2.368, 14.334], [8.211, 8.053, 11.048], [2.699, 0.821, 13.431], [1.177, 7.727, 14.728], [7.618, 5.011, 13.8], [10.244, 4.224, 15.016], [5.81, 2.27, 17.981], [1.614, 3.952, 17.875], [8.235, 7.161, 14.468], [0.454, 5.835, 17.933], [8.194, 0.578, 16.645], [7.402, 2.717, 11.053], [8.426, 4.462, 11.768], [1.99, 7.321, 18.139], [4.735, 6.439, 15.717], [5.979, 4.287, 15.852], [2.783, 1.115, 16.629], [6.325, 9.361, 18.223], [8.165, 2.739, 18.807], [5.048, 7.846, 14.162]]}, "structure_after_r2SCAN": {"cell_angstrom": [10.5, 10.5, 29.0], "elements": "O Si Si Si O O O Si O O O O O O O Si O O Si Si O O Si O O Si O O Si O Si O Si O Si O O O Si O O O O O Si Si O O O Si O O O O Si O O Si O O O O O Si O Si O Si Si Si O O O O Hf O O O Hf Hf O Hf O Hf Hf O O Hf O O O O Hf O O O O Hf Hf O O O Hf O O Hf O O O O Hf O Hf Hf O O Hf Hf Hf O O O O O O O O O Hf O O Hf Hf Hf Hf O O O O Hf O O O O O Yb O Yb O In O Yb Yb O O O Yb In Yb O O O O O", "tags": "00010101100101010011101101110001011110000001000010010101011110101100010112121211111222221212111212222222112122211212121121221211112122121122211111111111111111111111", "positions_angstrom": [[7.743, 0.365, 5.536], [9.655, 6.299, 8.155], [7.18, 1.645, 6.412], [0.568, 6.599, 11.552], [1.966, 5.513, 5.738], [1.181, 1.979, 11.028], [10.245, 7.582, 7.37], [1.754, 9.044, 10.201], [0.376, 9.953, 10.39], [6.762, 8.245, 5.342], [7.498, 1.3, 7.99], [9.363, 1.52, 9.961], [8.402, 5.485, 7.505], [4.92, 10.204, 12.766], [0.429, 5.288, 8.077], [8.654, 1.727, 13.643], [3.124, 0.401, 6.763], [3.268, 7.054, 7.501], [5.557, 8.701, 12.901], [2.581, 2.812, 11.069], [10.244, 5.253, 11.315], [9.973, 4.476, 5.785], [5.372, 6.484, 11.12], [6.986, 6.201, 11.258], [5.882, 6.712, 7.329], [3.054, 5.232, 12.886], [10.066, 7.708, 12.27], [7.4, 10.325, 10.132], [1.796, 0.036, 7.633], [5.55, 1.588, 6.212], [4.544, 6.226, 8.087], [4.386, 5.586, 12.017], [3.195, 3.532, 8.179], [9.12, 6.942, 9.531], [6.981, 3.734, 14.823], [9.698, 1.089, 14.716], [8.105, 3.84, 16.055], [1.057, 1.199, 8.527], [6.973, 10.341, 8.538], [4.412, 6.795, 5.203], [4.245, 4.676, 7.705], [9.366, 8.758, 5.351], [4.045, 2.17, 8.288], [2.744, 3.724, 9.734], [7.913, 9.271, 5.931], [8.308, 4.665, 6.107], [7.144, 5.593, 5.304], [2.264, 9.379, 8.678], [3.734, 1.655, 11.258], [2.872, 6.86, 5.923], [5.365, 10.351, 8.18], [4.807, 6.351, 9.63], [7.734, 9.245, 7.58], [2.788, 9.631, 11.309], [6.051, 6.814, 5.718], [3.427, 5.183, 14.414], [7.751, 3.126, 6.081], [8.044, 1.28, 10.863], [1.402, 7.475, 10.408], [8.601, 8.612, 17.615], [5.181, 8.057, 11.438], [1.903, 3.441, 7.167], [1.796, 6.359, 12.705], [0.908, 4.65, 6.644], [2.499, 3.813, 12.328], [3.523, 0.313, 12.184], [0.64, 10.018, 6.662], [0.274, 8.526, 6.17], [4.538, 0.976, 7.33], [0.382, 1.052, 9.989], [1.712, 7.989, 5.533], [8.453, 0.728, 12.35], [8.371, 7.428, 19.73], [1.677, 5.603, 21.752], [9.452, 1.955, 19.458], [9.65, 2.108, 21.546], [8.382, 0.174, 19.377], [1.678, 9.104, 21.755], [4.299, 2.017, 19.449], [7.025, 7.346, 18.084], [9.202, 8.478, 14.929], [9.513, 5.725, 19.413], [3.281, 0.082, 19.247], [3.143, 9.102, 23.152], [5.808, 0.359, 22.05], [6.923, 2.11, 21.753], [4.395, 5.608, 21.568], [5.808, 7.357, 22.051], [9.391, 3.122, 13.171], [4.438, 0.356, 23.525], [1.08, 3.145, 15.613], [7.253, 3.859, 23.569], [9.604, 9.014, 19.378], [7.776, 5.342, 18.472], [-0.078, 3.831, 19.775], [6.92, 9.109, 21.756], [3.298, 7.67, 18.969], [3.143, 2.102, 23.152], [8.4, 2.107, 23.133], [9.692, 7.358, 23.5], [7.252, 0.36, 23.568], [9.648, 5.607, 21.545], [3.142, 5.602, 23.15], [4.395, 9.108, 21.569], [0.41, 7.336, 19.84], [1.64, 0.555, 18.24], [1.995, 7.352, 23.569], [0.517, 9.332, 17.82], [1.995, 3.852, 23.568], [4.438, 7.354, 23.526], [0.563, 0.353, 22.033], [5.649, 0.445, 19.967], [4.224, 5.762, 19.41], [0.563, 3.852, 22.031], [2.479, 2.437, 18.878], [1.995, 0.352, 23.573], [9.491, 9.87, 16.149], [8.4, 5.606, 23.133], [1.415, 1.153, 14.9], [0.038, 1.804, 17.813], [9.693, 3.854, 23.501], [5.306, 5.739, 17.77], [9.69, 0.357, 23.501], [4.438, 3.856, 23.527], [5.649, 7.313, 19.929], [4.396, 2.109, 21.57], [9.821, 6.098, 14.6], [0.85, 9.767, 15.157], [4.568, 9.092, 19.492], [6.774, 6.966, 16.158], [1.678, 2.101, 21.755], [6.869, 0.587, 18.077], [0.562, 7.354, 22.031], [8.399, 9.107, 23.133], [6.547, 3.946, 17.636], [6.922, 5.608, 21.754], [2.324, 7.227, 15.948], [7.197, 8.574, 12.896], [7.253, 7.357, 23.567], [5.808, 3.858, 22.051], [9.648, 9.107, 21.546], [5.245, 3.891, 19.765], [0.361, 0.35, 19.974], [2.632, 5.198, 18.462], [7.185, 2.233, 14.181], [8.34, 8.115, 11.059], [2.58, 0.789, 13.402], [0.737, 7.686, 14.441], [7.316, 4.87, 13.697], [9.968, 4.164, 14.974], [5.431, 2.064, 17.798], [1.235, 3.758, 17.739], [7.808, 7.017, 14.382], [0.042, 5.633, 17.71], [7.807, 0.408, 16.446], [7.332, 2.693, 10.969], [8.307, 4.435, 11.719], [1.57, 7.154, 17.869], [4.439, 6.444, 15.655], [5.689, 4.05, 15.746], [2.443, 0.925, 16.515], [5.918, 9.172, 18.029], [7.769, 2.549, 18.606], [5.036, 7.791, 14.123]]}, "run_times": ["melt and quench of 2 cells with the learned potential PET-MAD, 64 runs (164 atoms): 4,088 to 6,541 s each on 4 vCPUs (AMD EPYC).", "r²SCAN relaxation in VASP, 127 runs (164 atoms): 902 to 9,894 s each on 16 vCPUs (AMD EPYC, Intel Xeon).", "HSE06 single point in VASP, 4 runs (164 atoms): 1,234 to 2,274 s each on 16 vCPUs (AMD EPYC).", "r²SCAN relaxation in VASP, with no result as it passed its time limit: 24,004 s on 16 vCPUs (AMD EPYC)."]}